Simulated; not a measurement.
{"material": "amorphous Mg₀.₅Ti₀.₅O₁.₀₉N₀.₂₇ on GaN", "family": "amorphous insulators on GaN and silicon carbide", "design": {"channel": "GaN", "host": "Mg", "guest": "Ti", "share": 0.5, "nitrogen": 0.2}, "what": "one cell of amorphous Mg₀.₅Ti₀.₅O₁.₀₉N₀.₂₇", "formula": "Mg25Ti25N14O54", "method": "Quenched from the melt with the learned potential PET-MAD, which also gave the vibrations, and relaxed with its cell in r²SCAN (our DFT code). The gap with vibrations is from one snapshot, so its difference from the gap at rest is noisy. A gap is at Γ. It passes over one filled level for every 20 anions, and up to as many empty ones that are spread over fewer than ten atoms. The optical permittivity is from r²SCAN in VASP.", "check_against_measurements": {"summary": "Barriers for holes were compared with 18 photoemission values from three groups, mostly of simple oxides on GaN. A change of insulator within one group's values was 0.63 eV off, against 1.03 eV for predicting no change, but among the metal oxides alone it was hardly better than predicting no change. Barriers for electrons failed the same check (1.6 eV off, no better than no change), and oxynitrides, the interface's own dipole and the other properties are unchecked.", "properties": {"barrier for holes": {"bar": "missed, with an error in a change of 0.63 eV, where 0.5 was allowed and predicting no change gives 1.03", "least_change_taken_as_resolved": "0.65 eV"}}, "failed": {"barrier for electrons": "an error in a change of 1.63 eV, against a bar of 0.50 and 1.60 for predicting no change"}}, "known_limit": "Against 12 measured cases on GaN and SiC, ten of this method's conduction edges were within about 0.8 eV, as often high as low. MgO's was about 3 eV too low, and that of an oxide of Al and Ti 1.5 eV too high. So a change in the barrier for electrons between insulators was no better than predicting none.", "caveats": ["By our own rule, a cell is partly crystallised if its cations' strongest Bragg peak is over half a perfect crystal's. Glassy ones have 0.15 to 0.4 of it, and some lie between.", "The hybrid's gaps of these glasses can miss those of real films by about 2 eV either way. Silica's is 9.9 eV against a measured 8.9 (Afanas'ev and Stesmans, 2000), and MgO's barriers on GaN are 2.3 eV for holes and 0.1 for electrons, against a measured 1.2 and 2.8 (Supardan and colleagues, 2019)."], "quench_ps": 15.0, "partly_crystallised": false, "density_g_cm3": 3.368, "optical_permittivity_zz": 4.433, "gap_ev": {"r2scan": 2.877, "hse06": 3.906, "dielectric_dependent_pbe0": 4.451, "dielectric_dependent_pbe0_with_vibrations": 4.23}, "cations": {"Mg": {"anions_around": 4.92, "median_bond_angstrom": 2.07}, "Ti": {"anions_around": 5.24, "median_bond_angstrom": 1.953}}, "largest_force_left_ev_angstrom": 0.044, "structure_from_learned_potential": {"lattice_angstrom": [[11.241, 0.0, 0.0], [0.0, 11.241, 0.0], [0.0, 0.0, 11.241]], "sites_fractional": [["O", 0.9639, 0.9666, 0.9259], ["Mg", 0.2235, 0.4503, 0.3708], ["O", 0.7828, 0.3662, 0.5448], ["O", 0.839, 0.966, 0.1224], ["Mg", 0.7927, 0.5179, 0.6602], ["O", 0.5399, 0.397, 0.9532], ["Mg", 0.5537, 0.9825, 0.0296], ["Ti", 0.1058, 0.4915, 0.0717], ["O", 0.4998, 0.4036, 0.2183], ["Mg", 0.9509, 0.6211, 0.8154], ["O", 0.9867, 0.3989, 0.1271], ["O", 0.4666, 0.0462, 0.8748], ["N", 0.2856, 0.2174, 0.781], ["Ti", 0.6403, 0.8815, 0.3329], ["O", 0.4752, 0.9074, 0.4041], ["O", 0.7018, 0.2141, 0.7706], ["O", 0.0985, 0.2692, 0.6113], ["O", 0.737, 0.3696, 0.2897], ["Ti", 0.063, 0.814, 0.9783], ["Mg", 0.8597, 0.7831, 0.4579], ["O", 0.2031, 0.477, 0.7308], ["O", 0.8025, 0.1097, 0.5544], ["O", 0.8049, 0.8425, 0.2982], ["O", 0.95, 0.8621, 0.5756], ["O", 0.3179, 0.7402, 0.8077], ["Mg", 0.4784, 0.8972, 0.583], ["Ti", 0.4234, 0.4199, 0.0604], ["Ti", 0.7546, 0.1046, 0.1595], ["Mg", 0.513, 0.5671, 0.2748], ["Mg", 0.1024, 0.2022, 0.4518], ["O", 0.2173, 0.85, 0.4813], ["Ti", 0.0892, 0.9365, 0.5334], ["N", 0.3022, 0.0293, 0.1969], ["Mg", 0.357, 0.7655, 0.4089], ["Ti", 0.4128, 0.1127, 0.729], ["O", 0.6951, 0.5761, 0.0713], ["N", 0.1481, 0.5604, 0.227], ["Mg", 0.6655, 0.254, 0.9422], ["O", 0.0698, 0.5157, 0.4545], ["Ti", 0.8012, 0.2291, 0.4435], ["N", 0.6836, 0.86, 0.51], ["N", 0.1031, 0.01, 0.6848], ["O", 0.3479, 0.9544, 0.708], ["Ti", 0.9533, 0.8646, 0.2012], ["O", 0.8658, 0.574, 0.2774], ["Ti", 0.0216, 0.6039, 0.3267], ["O", 0.2185, 0.9353, 0.9313], ["Mg", 0.7692, 0.7, 0.1741], ["N", 0.1977, 0.7193, 0.036], ["Mg", 0.6808, 0.7643, 0.826], ["Ti", 0.4316, 0.2393, 0.4885], ["O", 0.4283, 0.8549, 0.0199], ["O", 0.9037, 0.1757, 0.1112], ["O", 0.5559, 0.631, 0.8816], ["N", 0.0543, 0.7643, 0.8221], ["Ti", 0.6252, 0.6944, 0.4836], ["Mg", 0.2063, 0.6059, 0.8661], ["O", 0.9426, 0.4722, 0.7246], ["O", 0.5698, 0.0402, 0.6413], ["O", 0.5815, 0.5176, 0.4437], ["O", 0.5349, 0.8259, 0.7565], ["O", 0.3543, 0.5831, 0.3702], ["Mg", 0.4571, 0.6591, 0.7393], ["Ti", 0.3207, 0.376, 0.6849], ["O", 0.4289, 0.4992, 0.6822], ["N", 0.6106, 0.7197, 0.3124], ["O", 0.6989, 0.079, 0.9849], ["Ti", 0.2759, 0.6544, 0.1617], ["Ti", 0.7165, 0.9871, 0.6245], ["O", 0.1446, 0.1871, 0.098], ["Mg", 0.5445, 0.7081, 0.0376], ["Mg", 0.4506, 0.0294, 0.292], ["Mg", 0.9427, 0.3743, 0.8744], ["N", 0.2595, 0.4532, 0.0087], ["N", 0.4698, 0.6977, 0.5538], ["O", 0.4329, 0.201, 0.317], ["Ti", 0.4135, 0.8794, 0.8461], ["O", 0.0166, 0.7696, 0.3388], ["O", 0.7337, 0.1346, 0.3165], ["Mg", 0.0216, 0.2607, 0.2223], ["Ti", 0.0211, 0.1061, 0.0124], ["O", 0.4819, 0.2654, 0.6642], ["Mg", 0.1835, 0.9257, 0.3107], ["Ti", 0.2673, 0.9022, 0.085], ["O", 0.934, 0.7519, 0.086], ["N", 0.6808, 0.8318, 0.9968], ["O", 0.5976, 0.9865, 0.203], ["Ti", 0.6747, 0.5175, 0.9085], ["O", 0.2936, 0.7962, 0.2415], ["N", 0.0912, 0.9293, 0.1366], ["O", 0.3558, 0.1166, 0.5466], ["O", 0.1862, 0.279, 0.3116], ["O", 0.7786, 0.9173, 0.7717], ["O", 0.4315, 0.597, 0.1189], ["O", 0.7853, 0.3891, 0.9569], ["Mg", 0.1968, 0.8675, 0.761], ["Mg", 0.2299, 0.2695, 0.9535], ["Mg", 0.7661, 0.4906, 0.4092], ["Ti", 0.7858, 0.9434, 0.9561], ["N", 0.0434, 0.2105, 0.8829], ["O", 0.9462, 0.2505, 0.3832], ["O", 0.6375, 0.2275, 0.128], ["O", 0.6003, 0.259, 0.4613], ["N", 0.3301, 0.3784, 0.5127], ["O", 0.0831, 0.0361, 0.4055], ["O", 0.6572, 0.4425, 0.7382], ["Mg", 0.9564, 0.9084, 0.7485], ["Mg", 0.0686, 0.4434, 0.617], ["O", 0.7793, 0.6229, 0.8163], ["O", 0.78, 0.629, 0.5221], ["Mg", 0.811, 0.4408, 0.1336], ["Ti", 0.6517, 0.3035, 0.6582], ["Ti", 0.2855, 0.1926, 0.2005], ["Ti", 0.4351, 0.5332, 0.5142], ["Ti", 0.5974, 0.2859, 0.2756], ["Ti", 0.1246, 0.1677, 0.7358], ["O", 0.0371, 0.5324, 0.9332], ["O", 0.3702, 0.2577, 0.0763]]}, "structure_after_r2scan": {"lattice_angstrom": [[11.254, 0.034, 0.22], [0.034, 11.4, 0.14], [0.22, 0.14, 11.013]], "sites_fractional": [["O", 0.9722, 0.961, 0.9208], ["Mg", 0.2244, 0.4508, 0.3747], ["O", 0.7778, 0.366, 0.5444], ["O", 0.8624, 0.9828, 0.1154], ["Mg", 0.7957, 0.5171, 0.66], ["O", 0.5411, 0.3988, 0.9556], ["Mg", 0.5553, 0.9787, 0.0248], ["Ti", 0.1129, 0.5043, 0.0653], ["O", 0.493, 0.404, 0.2206], ["Mg", 0.9519, 0.6231, 0.8105], ["O", 0.9918, 0.4052, 0.1151], ["O", 0.4597, 0.0387, 0.8764], ["N", 0.2801, 0.2116, 0.7842], ["Ti", 0.6371, 0.8769, 0.3274], ["O", 0.4713, 0.9061, 0.4059], ["O", 0.7004, 0.2242, 0.7714], ["O", 0.0921, 0.2651, 0.6156], ["O", 0.7333, 0.3736, 0.2853], ["Ti", 0.0842, 0.8164, 0.9597], ["Mg", 0.8562, 0.7854, 0.4526], ["O", 0.1984, 0.4718, 0.7275], ["O", 0.8071, 0.107, 0.5519], ["O", 0.804, 0.8418, 0.2857], ["O", 0.928, 0.8773, 0.5735], ["O", 0.319, 0.7339, 0.796], ["Mg", 0.4931, 0.8935, 0.5873], ["Ti", 0.4181, 0.4225, 0.0596], ["Ti", 0.7524, 0.1087, 0.1592], ["Mg", 0.5132, 0.5647, 0.2736], ["Mg", 0.0918, 0.2057, 0.4528], ["O", 0.2057, 0.8457, 0.5035], ["Ti", 0.0738, 0.9436, 0.5322], ["N", 0.3088, 0.0305, 0.1969], ["Mg", 0.3548, 0.769, 0.4165], ["Ti", 0.4096, 0.1101, 0.7309], ["O", 0.6939, 0.5757, 0.0774], ["N", 0.1509, 0.556, 0.232], ["Mg", 0.6689, 0.2585, 0.9449], ["O", 0.066, 0.5139, 0.4598], ["Ti", 0.7955, 0.2287, 0.4432], ["N", 0.6806, 0.8541, 0.5043], ["N", 0.1006, 0.0101, 0.6786], ["O", 0.3533, 0.951, 0.7031], ["Ti", 0.9578, 0.8598, 0.1944], ["O", 0.8712, 0.5726, 0.2728], ["Ti", 0.0207, 0.6025, 0.3299], ["O", 0.2279, 0.9189, 0.929], ["Mg", 0.7727, 0.7059, 0.1586], ["N", 0.1941, 0.7001, 0.0332], ["Mg", 0.6826, 0.7675, 0.8325], ["Ti", 0.4313, 0.2416, 0.49], ["O", 0.4309, 0.8495, 0.024], ["O", 0.8969, 0.1894, 0.1185], ["O", 0.5575, 0.6327, 0.8919], ["N", 0.0638, 0.7627, 0.8062], ["Ti", 0.6252, 0.6896, 0.4812], ["Mg", 0.2063, 0.6036, 0.8524], ["O", 0.9403, 0.4711, 0.7285], ["O", 0.5819, 0.035, 0.6416], ["O", 0.5798, 0.5192, 0.4447], ["O", 0.5355, 0.8228, 0.7636], ["O", 0.3513, 0.5886, 0.3768], ["Mg", 0.466, 0.6534, 0.7462], ["Ti", 0.319, 0.3729, 0.6903], ["O", 0.4253, 0.4972, 0.6898], ["N", 0.6056, 0.7195, 0.3071], ["O", 0.7029, 0.0768, 0.9828], ["Ti", 0.2733, 0.658, 0.1678], ["Ti", 0.7257, 0.9789, 0.6193], ["O", 0.1386, 0.1792, 0.1075], ["Mg", 0.5457, 0.7085, 0.0477], ["Mg", 0.4536, 0.0346, 0.2969], ["Mg", 0.9497, 0.3776, 0.8866], ["N", 0.2592, 0.4477, 0.9985], ["N", 0.4709, 0.6962, 0.5578], ["O", 0.4313, 0.2018, 0.3186], ["Ti", 0.402, 0.8732, 0.8478], ["O", 0.0148, 0.7682, 0.3404], ["O", 0.7306, 0.1356, 0.3186], ["Mg", 0.0213, 0.2711, 0.2181], ["Ti", 0.0103, 0.0973, 0.0277], ["O", 0.4797, 0.263, 0.669], ["Mg", 0.1812, 0.9287, 0.3123], ["Ti", 0.2729, 0.9074, 0.0927], ["O", 0.9428, 0.7554, 0.0775], ["N", 0.6911, 0.8299, 0.009], ["O", 0.6, 0.9899, 0.2017], ["Ti", 0.6754, 0.5194, 0.9112], ["O", 0.2865, 0.8001, 0.2455], ["N", 0.0985, 0.9307, 0.1357], ["O", 0.3606, 0.1173, 0.5515], ["O", 0.1842, 0.2852, 0.3143], ["O", 0.7806, 0.9169, 0.7762], ["O", 0.4249, 0.5943, 0.1206], ["O", 0.7854, 0.3933, 0.9594], ["Mg", 0.2108, 0.8454, 0.704], ["Mg", 0.2224, 0.2652, 0.9593], ["Mg", 0.7658, 0.4886, 0.406], ["Ti", 0.7932, 0.9428, 0.9579], ["N", 0.0385, 0.2026, 0.8918], ["O", 0.9415, 0.256, 0.3808], ["O", 0.6373, 0.2282, 0.1264], ["O", 0.599, 0.2629, 0.4591], ["N", 0.3313, 0.3801, 0.5161], ["O", 0.0872, 0.0436, 0.4018], ["O", 0.6534, 0.4517, 0.7402], ["Mg", 0.9587, 0.9072, 0.7504], ["Mg", 0.0669, 0.4356, 0.6207], ["O", 0.7799, 0.6268, 0.815], ["O", 0.7808, 0.6265, 0.5163], ["Mg", 0.8155, 0.4462, 0.1332], ["Ti", 0.6455, 0.3142, 0.662], ["Ti", 0.2813, 0.1928, 0.2051], ["Ti", 0.4317, 0.5364, 0.5192], ["Ti", 0.5949, 0.2904, 0.2749], ["Ti", 0.1205, 0.163, 0.741], ["O", 0.0418, 0.5367, 0.9246], ["O", 0.3641, 0.2608, 0.0793]]}, "run_times": ["r²SCAN and HSE06 on the channel's crystal in our DFT code (4 atoms): 11 s on 16 vCPUs (Intel Xeon).", "melt, quench and vibrations of the glass with PET-MAD, 6 runs (118 atoms): 1,905 to 3,547 s each on 4 vCPUs (AMD EPYC).", "r²SCAN relaxation of the glass in our DFT code, 6 runs (118 atoms): 216 to 549 s each on 16 vCPUs (AMD EPYC).", "levels of the glass in our DFT code, once with HSE06 and twice with dielectric-dependent PBE0, 6 runs (118 atoms): 353 to 634 s each on 16 vCPUs (AMD EPYC).", "melt and quench of the insulator on the channel with PET-MAD, 10 runs (299 atoms): 1,092 to 2,667 s each on 16 vCPUs (AMD EPYC).", "r²SCAN relaxation of the stack in our DFT code, 10 runs (389 atoms): 417 to 727 s each on 16 vCPUs (AMD EPYC, Intel Xeon)."]}